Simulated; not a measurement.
{"formula": "Ge2TeSe", "space_group": "Pm", "property": "point defect", "of": {"defect": "interstitial Se"}, "method": {"name": "HSE06 supercell at one k-point, with the atoms held where r²SCAN+rVV10 left them after a search in PBEsol, and corrected for its size", "program": "VASP 6.6.1, with our DFT code for the band gap and the permittivities, and pydefect 0.10.1 for the correction", "known_error": "This sort of defect wasn't checked systematically, but donors' levels deeper than 0.1 eV were 0.3 eV from measured ones on average, and anion vacancies' 0.5 eV; those tests had no host whose gap r²SCAN closes."}, "notes": ["Charges from 0 to −2 were calculated, in a supercell of 48 atoms whose images lie 11.1 Å apart. There, at one mean-value k-point, away from Γ, VASP relaxed nine defect structures with PBEsol, and then, with r²SCAN+rVV10, the best at each charge that the defect held. A relaxation stops, often at its first step in the second functional, once it is predicted to gain under 4 meV more in the first or 8 meV in the second, and that gain is counted. One that runs out of steps may have up to 50 meV left. The size correction (after Kumagai and Oba) uses a static permittivity of 37 to 99 by axis, from our DFT code's perturbation theory with r²SCAN. That functional gives this crystal next to no gap, so the permittivity is a rough one, from a coarse k-mesh that avoids the points of high symmetry.", "Only its likeliest places were calculated, so a lower one may have been missed. Only the nearest neighbours are listed, so longer bonds may be left out."], "caution": "Some of these results are doubtful; see the notes after them.", "values": {"host_band_gap_eV": 0.2, "stable_charges": [0], "further_charges_may_be_stable": true, "transition_levels": []}, "structure": {"cell": {"a": 4.276, "b": 4.045, "c": 5.91, "beta": 94.32}, "sites": [["Ge", "1a", 0, 0, 0], ["Ge", "1b", 0.4645, 0.5, 0.4688], ["Te", "1a", 0.9223, 0, 0.5162], ["Se", "1b", 0.3965, 0.5, 0.03]], "relaxed_in": "r²SCAN+rVV10", "starting_structure": "an ordered model of a disordered alloy, made by putting other elements into a structure from the Materials Project or the Crystallography Open Database and relaxing it with the learned potential PET-OMat"}, "ground_state": {"method": "r²SCAN+rVV10", "program": "our DFT code", "energy_above_hull_meV_per_atom": 58, "magnetic_order": "none"}, "notes_on_the_results": {"notes": ["VASP then ran HSE06 on two of the defect's structures and on the perfect cell, with the atoms held. Those are the states that were stable in r²SCAN or might become so, and the hybrid hasn't tested any other charge. The valence-band top is the perfect cell's highest level, moved by r²SCAN's step from its k-point to the true top, and the gap of 0.2 eV is HSE06's by our DFT code. Spin–orbit coupling is left out, and may narrow that gap by up to a few tenths of an eV.", "The defect is neutral at every Fermi level, with no level found in the gap. No positive state was found to be stable in the gap. No negative state was found to be stable in the gap (though the crossing (0/−2) lies only 0.09 eV inside the conduction band).", "Counting from the valence-band top, the study from r²SCAN+rVV10's energies, in the same gap, has (0/−2) at 0.16 eV.", "At a charge of 0, it has 1 Se at 2.35 Å and 3 Ge at 2.60 to 2.76 Å, and one Se atom has moved 1.0 Å away from it.", "At a charge of −2 at least one starting structure didn't settle, or rearranged the whole cell, and is left out. No run was made at a positive charge, since the search stops where PBEsol shows no level of the defect's own for more holes, so such a state isn't ruled out.", "In r²SCAN+rVV10 the crystal's bands meet or nearly do, so its step to the valence-band top is rough.", "The remaining notes are on the crystal's structure and ground state.", "The ground state's bands, in r²SCAN+rVV10, touch or overlap only slightly, and that functional can close a real gap."]}, "run_times": {"this_property": ["Our DFT code, r²SCAN single point, 2 runs (4 atoms): 5 s (90 k-points) and 8 s (350 k-points) on 4 vCPUs (AMD EPYC).", "Our DFT code, r²SCAN single point with band energies, 6 runs (4 atoms): from 6 s (216 k-points, bands at 20 k-points) to 15 s (216 k-points, bands at 339 k-points) on 4 vCPUs (AMD EPYC), summing to 53 s.", "Our DFT code, r²SCAN single point with band energies (4 atoms, 216 k-points, bands at 2,024 k-points): 24 s on 16 vCPUs (AMD EPYC).", "Our DFT code, HSE06 single point with band energies, 4 runs (4 atoms, 168 k-points): from 54 s (bands at 3 k-points) to 3.1 min (bands at 9 k-points) on 16 vCPUs, summing to 6.4 min.", "Our DFT code, r²SCAN DFPT permittivity and Born charges with their ground state (4 atoms, 72 k-points): 79 s on 4 vCPUs (AMD EPYC).", "Our DFT code, r²SCAN DFPT Γ-point phonons with their ground state (4 atoms, 72 k-points): 3.1 min on 4 vCPUs (AMD EPYC).", "pydefect, finite-size charge corrections, 6 runs: 3 s each on 4 vCPUs (AMD EPYC), summing to 18 s.", "Its runs, timed or not, include those on the perfect crystal, and the semilocal search for the defect's structures."]}}